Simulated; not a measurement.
{"formula": "BaRhIrO6", "space_group": "P312", "property": "relaxed structure and formation energy", "method": {"name": "r²SCAN", "program": "our DFT code", "known_error": "On oxides and halides in our tests, it missed measured formation enthalpies by 0.07 eV per atom and volumes by 1% on average. Its competing phases and elements may have used one too. Put on one zero, their energies agreed within 0.13 meV per atom in nine of ten, but about one magnetic run in fifty ended in another state."}, "notes": ["A learned potential took the relaxation's first steps, and DFT finished it. No distortion of lower symmetry was looked for, except any that an order of spins or orbitals brings, so the crystal may be unstable against one.", "The hull is built from a list of measured and predicted phases of these elements, in the same method. Most of those were relaxed by a learned potential and then loosely by DFT, which in a few left the potential's cell as it was.", "In our tests the cohesive energies of 22 transition metals missed by 0.4 eV per atom on average, and a compound carries its elements' errors in proportion.", "The states at the Fermi level are averaged over about 0.1 eV.", "The formation energy is relative to bcc Ba, fcc Rh, fcc Ir and O₂ molecules.", "Our list of phases has no other structure of this formula, so none was compared."], "values": {"formation_energy_eV_per_atom": -1.389, "energy_above_hull_meV_per_atom": 36, "cohesive_energy_eV_per_atom": 4.9, "band_gap_eV": 0.0, "states_at_fermi_level_per_eV_per_atom": 0.31, "unenhanced_sommerfeld_coefficient_mJ_per_K2_per_mol_of_atoms": 0.74, "density_g_per_cm3": 6.54, "volume_Å3_per_atom": 14.9, "magnetic_order": "none", "list_of_orders": [{"order": "parallel spins (0.7 μB on Ir)", "energy_meV_per_magnetic_atom": 0}, {"order": "spins opposed in none of the Ir–Ir pairs at 5.27 Å and all at 5.62 Å (0.7 μB on Ir)", "energy_meV_per_magnetic_atom": 7.3}, {"order": "spins opposed in 2/3 of the Ir–Ir pairs at 5.27 Å and all at 5.62 Å (0.7 μB on Ir)", "energy_meV_per_magnetic_atom": 19.3}, {"order": "spins opposed in 2/3 of the Ir–Ir pairs at 5.27 Å and none at 5.62 Å (0.7 μB on Ir)", "energy_meV_per_magnetic_atom": 27}], "formation_energy_with_spin_orbit_eV_per_atom": -1.411, "band_gap_with_spin_orbit_eV": 0.0, "states_at_fermi_level_with_spin_orbit_per_eV_per_atom": null, "dimensions_of_bonding": 3, "is_polar": false, "nearest_neighbours_Å": {"Ir–O": 1.93, "Rh–O": 1.96, "Ba–O": 2.69}, "neighbours": {"Ba": "6 O at 2.69 Å [BaO₆ octahedron, angles 84 to 96°; 6 more O at 3.62 Å]", "Rh": "6 O at 1.96 Å [RhO₆ octahedron, angles 76 to 101°]", "Ir": "6 O at 1.93 Å [IrO₆ octahedron, angles 78 to 101°]", "O": "1 Ir at 1.93 Å, 1 Rh at 1.96 Å (Ir–O–Rh 103°) and 1 Ba at 2.69 Å"}, "shortest_distances_of_other_pairs_Å": {"Rh–Ir": 3.05}, "lowest_mixture_of_other_formulas": [{"formula": "Ba3Ir2O9", "space_group": "R-3c", "share_of_atoms": 0.518, "formation_energy_eV_per_atom": -1.912, "structure_is_from": "Alexandria"}, {"formula": "Rh2IrO6", "space_group": "P4_2/mnm", "share_of_atoms": 0.333, "formation_energy_eV_per_atom": -0.979, "structure_is_by_analogy": true}, {"formula": "RhO2", "space_group": "P4_2/mnm", "share_of_atoms": 0.111, "formation_energy_eV_per_atom": -0.956, "structure_is_from": "the Materials Project"}, {"formula": "O2", "space_group": "C2/m", "share_of_atoms": 0.037, "formation_energy_eV_per_atom": -0.028, "structure_is_from": "the Materials Project"}], "energy_above_that_mixture_meV_per_atom": 36}, "structure": {"cell": {"a": 5.274, "c": 5.566}, "sites": [["Ba", "1a", 0, 0, 0], ["Rh", "1d", "1/3", "2/3", 0.5], ["Ir", "1f", "2/3", "1/3", 0.5], ["O", "6l", 0.3977, 0.0048, 0.6935]], "relaxed_in": "r²SCAN", "before_relaxation": {"source": "a calculated one from the Alexandria database", "space_group": "P312", "cell": {"a": 5.357, "c": 5.623}, "sites": [["Ba", "1a", 0, 0, 0], ["Rh", "1d", "1/3", "2/3", 0.5], ["Ir", "1f", "2/3", "1/3", 0.5], ["O", "6l", 0.3966, 0.0053, 0.6935]]}}, "notes_on_the_results": {"notes": ["The values with spin–orbit coupling rest on a further run, with no atom moved. All the others leave it out. In our tests on six compounds, our DFT code and VASP differed by 0.01 eV per atom on average in the coupling's effect on the formation energy. The states vary steeply with energy near the Fermi level, so their average can be far from the density at that level itself.", "Through its 6 O, Ba shares corners with 6 Rh and 6 Ir. Through its 6 O, Rh shares edges with 3 Ir, and corners with 6 Ba. Through its 6 O, Ir shares edges with 3 Rh, and corners with 6 Ba.", "The relaxed crystal is itself among the listed phases, one from Alexandria.", "This is the lowest state found from 14 collinear starts. The list's distances and energies, per Ir, are from rougher runs with fewer k-points, on the structure relaxed from parallel spins. With the two compared states relaxed and with the full k-points, this state lies 7.3 meV per Ir below parallel spins. The list leaves out further states, from +27 up."]}, "run_times": {"relaxation_and_ground_state": ["The learned potential PET-MAD, first guess at the structure, which DFT may not use (9 atoms): 12 s on 4 vCPUs (AMD EPYC).", "Our DFT code, r²SCAN single point, 16 runs: from 10 s (9 atoms, 150 k-points, light settings) to 25 s (18 atoms, 75 k-points, spin-polarised, light settings) on 4 vCPUs (AMD EPYC), summing to 4.7 min.", "Our DFT code, r²SCAN single point, 11 runs (spin-polarised): from 13 s (18 atoms, 96 k-points, light settings) to 46 s (36 atoms, 48 k-points, light settings) on 16 vCPUs (AMD EPYC), summing to 4.3 min.", "Our DFT code, r²SCAN relaxation, 6 runs (9 atoms): from 12 s (7×7×7 k-mesh, 7 steps) to 45 s (300 k-points, spin-polarised, 9 steps) on 16 vCPUs (AMD EPYC), summing to 2.8 min.", "Our DFT code, r²SCAN single point with band energies (9 atoms, 448 k-points, bands at 231 k-points): 12 s on 16 vCPUs (AMD EPYC).", "Our DFT code, r²SCAN single point with density of states (9 atoms, 6×6×6 k-mesh, 12×12×12 k-mesh for the density of states): 12 s on 16 vCPUs (AMD EPYC).", "Our DFT code, r²SCAN+SOC single point with density of states (9 atoms, 6×6×6 k-mesh, 12×12×12 k-mesh for the density of states): 31 s on 16 vCPUs (AMD EPYC).", "Together these used 2.5 vCPU-hours."]}}